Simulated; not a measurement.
{"title": "Condensation, on AlN(10-10), with one NH₂ on each top Al and one H on each top N: first BCl₃ binds at N–H and loses Cl as HCl; then NH₃ replaces the grafted group's Cl with NH₂, releasing HCl (twice); and in this step the grafted group loses NH₂ as NH₃ to another N–H", "sort": "condensation", "process": "Steps of this sort occur in a film's cross-linking during atomic layer deposition. These molecules and this surface are one of many combinations that were calculated for comparison, and need not be a working process.", "equation": "N–H* + N–B(NH₂)₂* → (N)₂B(NH₂)* + NH₃", "notation": "A star marks what is bound to the surface. The atoms before a grafted atom count the surface's hydrogens that its ligands have taken, and it may be bonded to more.", "surface": "AlN(10-10), with one NH₂ on each top Al and one H on each top N, carrying the product of N–H* + BCl₃ → N–BCl₂* + HCl, and then of N–BCl₂* + NH₃ → N–BCl(NH₂)* + HCl, and then of N–BCl(NH₂)* + NH₃ → N–B(NH₂)₂* + HCl. Its B atom is bonded to one N and one NH₂ of the face's own", "molecules": ["BCl₃, boron trichloride", "NH₃, ammonia"], "series": [{"series": "on several surfaces: first BCl₃ binds at X–H and loses Cl as HCl; then NH₃ replaces the grafted group's Cl with NH₂, releasing HCl (twice); and in this step the grafted group loses NH₂ as NH₃ to another X–H", "what_changes": "the surface", "here": "AlN(10-10), with one NH₂ on each top Al and one H on each top N"}], "method": {"slab": "The slab was cut from the bulk crystal, with 4 bilayers and the same ending on its back. That and the lowest 2 bilayers are held. The best arrangements from annealing with the learned potential PET-MAD-S were at most 0.01 eV lower in DFT. The cell has r²SCAN+rVV10's own lattice constants. For this record DFT relaxed all but the 72 held atoms of the slab's 150 (Al₄₈BN₆₂H₃₉), in a periodic cell of 10.56 by 9.95 Å at 118° (0.93 nm²) that is 27.5 Å high. Any DFT that went into making the slab beforehand, as for its lattice constants, was done in our DFT code, another plane-wave PAW code.", "dft": "Plane-wave PAW DFT in VASP 6.6.1, with a cutoff of 500 eV, the Γ point alone, Gaussian smearing of 0.01 eV and a dipole correction. Each gas is one molecule in a box, at the same cutoff. The PAW datasets are VASP's Al, B_GW, H_GW and N_GW_new, whose projectors are applied in real space on slabs. Structures were converged on r²SCAN+rVV10's own forces, to 0.03 eV/Å unless a doubt says otherwise, by our optimiser, in which a learned potential only chooses the next point. Each energy is then a single point from a fresh start, with its total moment held at a whole number. Where a closed shell on a slab had orbitals that polarise easily, or a narrow gap, a start with opposed moments was tried too, and a triplet if that won, if the gap was narrow or, in r²SCAN+rVV10, if one atom had filled and empty levels close together. A molecule with a small gap was tried at other total moments. Other methods began from r²SCAN+rVV10's moments, and on a slab kept an open shell's total. The lowest state is given, and that search can miss a lower one. The values in HSE06-D3(BJ), rev-vdW-DF2 and RPBE are such single points on r²SCAN+rVV10's structures, and not those methods' own minima or saddles. RPBE has no dispersion term, so can put a state that dispersion binds, as it does a large adsorbed molecule, far too high. Short launches in RPBE start each run, seed its spins, and print the charges of r²SCAN+rVV10's orbitals, which they then hold still. Their energies and forces, of which VASP can warn, aren't used.", "search": "Paths were searched with the potential PET-MAD (PET-MAD-S 1.6, learned from r²SCAN without spin), with D3(BJ) added. From 22 choices of reacting atoms it relaxed 209 poses with the bonds half made, tried to climb from 37 of them to saddles, and drove the bonds from 20 other starts, and found 25 paths, repeats included. The choices were of these sorts: at an NH₂ bonded to one Al and one B, with that group's own hydrogen; at an NH₂ bonded to one Al, with that group's own hydrogen; at an NH bonded to three Al, with that group's own hydrogen; at an NH₂ bonded to one Al and one B, with the proton of a neighbour, an NH₂ bonded to one Al; at an NH₂ bonded to one Al, with the proton of a neighbour, an NH₂ bonded to one Al; at an NH bonded to three Al, with the proton of a neighbour, an NH₂ bonded to one Al; at an NH₂ bonded to one Al and one B, with the proton of a neighbour, an NH bonded to three Al; at an NH₂ bonded to one Al, with the proton of a neighbour, an NH bonded to three Al. A second learned potential made 189 further searches for saddles. 6 of the lowest paths were then tried in DFT. The record gives one that runs downhill from the gas if there is one, and otherwise the lowest, preferring those without side reactions. Each saddle has a negative curvature in DFT, and was followed down on both sides. A lower path, or another reaction altogether, may exist.", "zero_point_terms": "They are harmonic, from the vibrations of 15 atoms at and around the reacting bonds, with all the others held. Each is for r²SCAN+rVV10's own states, and needn't suit a method whose value is between others. DFT's are from central differences of 0.03 Å, which soften the turning of an X–H, so that a free H₂'s or HF's reads up to about 200i cm⁻¹. "}, "known_errors": ["This sort of step hasn't been checked against measurements. Where 17 of our saddles' energies from the gas were set against experiments, mostly for small molecules on silicon and metals, r²SCAN+rVV10 was off by 0.38 eV on average (70% of their mean size), and too low in 16. On the same structures the error was 0.30 eV (55%) in rev-vdW-DF2, 0.28 eV (51%) in RPBE. These checks, and any counts of repeated searches, are from calculations in our DFT code, another code. On our DFT code's structures for 81 cases, VASP's barriers and energies differed from that code's by a mean 0.016 eV in r²SCAN+rVV10 (1.4% of their mean size), by 0.009 eV or less in HSE06-D3(BJ) and RPBE (under 1%), and by 0.031 eV in rev-vdW-DF2 (3%). In the 38 quickest of 64 cases that were repeated whole, r²SCAN+rVV10's values differed by a median 0.013 eV (1%). But three of those searches ended with another path or site, and had values up to fourfold, or 1.5 eV, apart.", "In 97 random steps of this kind, searched with one potential, a second search with twice the tries found a path more than 0.1 eV lower, or one with no barrier, in 16, where barriers averaged 0.9 eV. Three slower ones hadn't ended, and neither search can find a mechanism that wasn't among its routes.", "In our DFT code, a finer k-mesh moved barriers and reaction energies by under 0.01 eV on average (under 1%), and by 0.17 eV at most.", "Energies are electronic ones, extrapolated to no smearing, with no zero-point, thermal or entropy terms and no spin–orbit coupling. They hold for this slab and coverage, and the slab's size wasn't varied for this case."], "doubts": ["Some of these results are doubtful; see the notes after them."], "reacting_bonds": {"site_and_mechanism": "at an NH₂ bonded to one Al and one B, with the proton of a neighbour, an NH₂ bonded to one Al", "bonds_to_form": ["H98–N145"], "bonds_to_break": ["N97–H98"], "bonds_free_to_break_or_stay": ["B144–N145"]}, "outcome": "One saddle was found on the path.", "values": [{"quantity": "barrier", "definition": "The energy of the saddle less that of the surface before the step.", "eV": {"r²SCAN+rVV10": 0.94, "HSE06-D3(BJ)": 0.97, "rev-vdW-DF2": 0.85, "RPBE": 0.87}, "agreement": "The slab's 3 methods with dispersion span 0.12 eV, or 13% of r²SCAN+rVV10's value.", "zero_point_term_to_add_eV": {"r²SCAN+rVV10": -0.12}}, {"quantity": "reverse barrier", "definition": "The energy of the saddle less that of the path's end.", "eV": {"r²SCAN+rVV10": 0.63, "HSE06-D3(BJ)": 0.63, "rev-vdW-DF2": 0.57, "RPBE": 0.64}, "agreement": "The slab's 3 methods with dispersion span 0.06 eV, or 10% of r²SCAN+rVV10's value.", "zero_point_term_to_add_eV": {"r²SCAN+rVV10": -0.13}}, {"quantity": "reaction energy", "definition": "The energy of the products apart less that of the surface before the step. It's negative where the step releases energy. The surface after was relaxed from this path's end, and may not be in its lowest form.", "eV": {"r²SCAN+rVV10": 0.25, "HSE06-D3(BJ)": 0.26, "rev-vdW-DF2": 0.16, "RPBE": -0.58}, "agreement": "The slab's 3 methods with dispersion agree on the sign, and span 0.10 eV, or 40% of r²SCAN+rVV10's value. RPBE, without dispersion, has the opposite sign to r²SCAN+rVV10.", "zero_point_term_to_add_eV": {"r²SCAN+rVV10": -0.14}}, {"quantity": "reaction energy before anything leaves", "definition": "The energy of the path's end less that of the surface before the step.", "eV": {"r²SCAN+rVV10": 0.31, "HSE06-D3(BJ)": 0.34, "rev-vdW-DF2": 0.28, "RPBE": 0.23}, "agreement": "The slab's 3 methods with dispersion agree on the sign, and span 0.06 eV, or 19% of r²SCAN+rVV10's value. RPBE, without dispersion, has the same sign as r²SCAN+rVV10.", "zero_point_term_to_add_eV": {"r²SCAN+rVV10": 0.01}}, {"quantity": "desorption energy of what leaves", "definition": "The energy of the products apart less that of the path's end. It includes the surface's relaxation afterwards, and no barrier to it was searched for.", "eV": {"r²SCAN+rVV10": -0.06, "HSE06-D3(BJ)": -0.08, "rev-vdW-DF2": -0.12, "RPBE": -0.82}, "agreement": "The slab's 3 methods with dispersion agree on the sign, and span 0.06 eV. RPBE, without dispersion, has the same sign as r²SCAN+rVV10.", "zero_point_term_to_add_eV": {"r²SCAN+rVV10": -0.15}}], "rate_constants": {"about": "log₁₀ of rates in s⁻¹ over one saddle at one site, by harmonic transition-state theory. Each takes its method's energies, and r²SCAN+rVV10's quantum vibrations of the atoms that the zero-point terms cover, with those under 50 cm⁻¹ raised to that. The spread is that of the methods with dispersion. It isn't the whole error, since tunnelling, other paths, anharmonic motion and the other atoms' entropy are left out. None is given where a barrier is too low for the theory, or from a molecule that the method binds by under 3kT. They haven't been checked against measurements, and aren't rates of growth or etching.", "tables": [{"of": "From the surface before the step over the saddle.", "rates": [{"celsius": 100, "log10_per_second": {"r²SCAN+rVV10": 1.3, "HSE06-D3(BJ)": 0.9, "rev-vdW-DF2": 2.5, "RPBE": 2.2}, "spread_in_decades": 1.6}, {"celsius": 200, "log10_per_second": {"r²SCAN+rVV10": 3.6, "HSE06-D3(BJ)": 3.3, "rev-vdW-DF2": 4.6, "RPBE": 4.3}, "spread_in_decades": 1.3}, {"celsius": 300, "log10_per_second": {"r²SCAN+rVV10": 5.1, "HSE06-D3(BJ)": 4.8, "rev-vdW-DF2": 5.9, "RPBE": 5.6}, "spread_in_decades": 1.1}, {"celsius": 400, "log10_per_second": {"r²SCAN+rVV10": 6.1, "HSE06-D3(BJ)": 5.9, "rev-vdW-DF2": 6.8, "RPBE": 6.6}, "spread_in_decades": 0.9}]}]}, "notes": ["A separate search over sites and conformers found no product of this equation alone that lies more than 0.05 eV below this path's.", "HSE06-D3(BJ)'s exact exchange is on VASP's coarser grid (PRECFOCK = Fast). "], "states": {"about": "All of these are r²SCAN+rVV10's, unless a key names another method. An atom's number is its place in the cell, and a bonded neighbour is any atom within about 1.3 times the sum of the covalent radii, which at a saddle can be a mere contact. Energies count from the surface before the step, with any arriving gas far away. An imaginary wavenumber is from DFT's curvature along a direction that the optimiser's model gave, so its size is roughly a lower limit. Stiff vibrations are the harmonic ones above 1300 cm⁻¹, of the atoms around the reacting bonds alone. A slab's gap and edges are those of the whole thin slab at its k-points, surface states and underside included, so they aren't the material's own. Where a molecule has no bound empty level, its LUMO is a state of its box. The dipole is the whole cell's, and is positive where its positive end is on top. Bader's charges are from VASP's smooth valence density, in basins that critic2 found, and in tests lay up to 0.23 e from those of our DFT code (about 6% of Si's, and 10% of H's). ", "in_order": [{"state": "the surface before the step", "is": "a minimum", "energy_eV": 0.0, "lengths_Å": {"H98–N145": 2.4, "N97–H98": 1.01, "B144–N145": 1.55}, "bonded_neighbours_Å": {"N97": "H99 1.01, H98 1.01, Al85 1.83", "H98": "N97 1.01", "B144": "N148 1.54, N145 1.55, N94 1.62, N103 1.63", "N145": "H146 1.02, H147 1.02, B144 1.55"}, "bader_charges_e": {"N97": -1.63, "H98": 0.43, "B144": 2.25, "N145": -1.54}, "gap_eV": {"r²SCAN+rVV10": 3.97, "HSE06-D3(BJ)": 4.72}, "band_edges_from_the_vacuum_eV": {"r²SCAN+rVV10": {"highest_filled": -4.82, "lowest_empty": -0.86}, "HSE06-D3(BJ)": {"highest_filled": -5.5, "lowest_empty": -0.78}}, "dipole_e_Å": 0.16}, {"state": "the path's start", "is": "a minimum", "energy_eV": 0.0, "lengths_Å": {"H98–N145": 2.08, "N97–H98": 1.02, "B144–N145": 1.54}}, {"state": "the saddle", "is": "a saddle", "energy_eV": 0.94, "lengths_Å": {"H98–N145": 1.1, "N97–H98": 1.66, "B144–N145": 1.65}, "angles_deg": {"N97–H98–N145": 161, "B144–N145–H98": 106}, "imaginary_wavenumber_per_cm": 645, "bonded_neighbours_Å": {"N97": "H99 1.02, Al85 1.81", "H98": "N145 1.10", "B144": "N148 1.52, N103 1.57, N94 1.60, N145 1.65", "N145": "H147 1.02, H146 1.04, H98 1.10, B144 1.65"}, "bader_charges_e": {"N97": -1.74, "H98": 0.52, "B144": 2.25, "N145": -1.5}, "gap_eV": {"r²SCAN+rVV10": 3.41, "HSE06-D3(BJ)": 3.97}, "dipole_e_Å": 0.26}, {"state": "the path's end", "is": "a minimum", "energy_eV": 0.31, "lengths_Å": {"H98–N145": 1.03, "N97–H98": 2.01, "B144–N145": 1.75}, "bonded_neighbours_Å": {"N97": "H99 1.01, H105 1.03, Al85 1.85", "H98": "N145 1.03", "B144": "N103 1.50, N148 1.52, N94 1.61, N145 1.75", "N145": "H147 1.02, H98 1.03, H146 1.04, B144 1.75"}, "bader_charges_e": {"N97": -1.62, "H98": 0.49, "B144": 2.25, "N145": -1.43}, "gap_eV": {"r²SCAN+rVV10": 3.7, "HSE06-D3(BJ)": 4.35}, "dipole_e_Å": 0.26, "other_bonds_since_the_reactants": "N97–H105 formed, and N103–H105 parted"}, {"state": "the surface after the step", "is": "a minimum", "stiff_vibrations_per_cm": [1369, 1550, 1593, 3368, 3472, 3550, 3556, 3631], "bonded_neighbours_Å": {"N97": "H99 1.01, H105 1.01, Al85 1.83", "B144": "N148 1.41, N103 1.43, N94 1.53"}, "bader_charges_e": {"N97": -1.63, "B144": 2.24}, "gap_eV": {"r²SCAN+rVV10": 4.14, "HSE06-D3(BJ)": 4.86}, "band_edges_from_the_vacuum_eV": {"r²SCAN+rVV10": {"highest_filled": -5.13, "lowest_empty": -1.0}, "HSE06-D3(BJ)": {"highest_filled": -5.8, "lowest_empty": -0.94}}, "dipole_e_Å": 0.07, "other_bonds_since_the_reactants": "N97–H105 formed, and N103–H105 parted"}, {"state": "the leaving gas", "is": "a molecule of NH₃", "lengths_Å": {"H98–N145": 1.01}, "stiff_vibrations_per_cm": [1665, 1666, 3454, 3576, 3578], "bonded_neighbours_Å": {"H98": "N145 1.01", "N145": "H146 1.01, H98 1.01, H147 1.01"}, "bader_charges_e": {"H98": 0.41, "N145": -1.25}, "homo_lumo_gap_eV": {"r²SCAN+rVV10": 6.2, "HSE06-D3(BJ)": 6.75}}]}, "structures": {"about": "Positions in Å of the reacting groups and the atoms that hold them, with the vacuum along +z. The slab is periodic in its plane, so two bonded atoms may be printed a cell apart. The minima and saddles are r²SCAN+rVV10's.", "the path's start": "Al85 -2.13 7.33 17.53; N94 2.02 6.09 17.60; N97 -1.83 7.14 19.31; H98 -1.15 6.48 19.70; H99 -2.51 7.40 20.01; N103 1.04 8.07 19.14; H105 0.17 8.01 19.67; B144 1.76 6.61 19.11; N145 0.76 5.68 19.82; H146 0.90 4.67 19.72; H147 0.74 5.85 20.82; N148 3.11 6.85 19.82", "the saddle": "Al85 -2.10 7.29 17.57; N94 2.00 6.08 17.61; N97 -1.54 6.89 19.25; H98 -0.28 5.94 19.74; H99 -2.14 7.10 20.04; N103 0.86 7.94 19.11; H105 -0.26 7.63 19.32; B144 1.72 6.63 19.08; N145 0.74 5.58 19.90; H146 0.77 4.56 19.71; H147 0.93 5.68 20.90; N148 3.01 6.85 19.85", "the path's end": "Al85 -2.12 7.30 17.51; N94 2.01 6.08 17.61; N97 -1.78 6.92 19.28; H98 -0.18 5.85 19.88; H99 -2.52 7.06 19.95; N103 1.00 7.97 19.12; H105 -0.98 7.50 19.56; B144 1.78 6.69 19.08; N145 0.80 5.55 19.96; H146 0.82 4.52 19.77; H147 1.04 5.67 20.94; N148 3.09 6.79 19.86"}, "notes_on_the_results": {"doubts": ["The products apart lie below the path's end, so the surface or the molecule has rearranged, and the desorption energy is no plain binding energy.", "By the path's end, N103–H105 parted too. The equation doesn't show that, and the energies include it."]}, "run_times": ["search for the lowest product with the learned potential PET-MAD and D3(BJ), 4 runs (148 to 152 atoms): 340 to 730 s each on 16 vCPUs (AMD EPYC, Intel Xeon).", "first guesses at the step's saddles with the learned potential PET-MAD and D3(BJ), 4 runs (148 to 152 atoms): 502 to 817 s each on 16 vCPUs (AMD EPYC).", "relaxations with a learned potential, and not DFT, 4 runs (146 to 150 atoms): 18 to 45 s each on one shared H100.", "checks of the proposed structures with the learned potential PET-MAD and D3(BJ), 5 runs (148 to 152 atoms): 31 to 206 s each on 8 vCPUs (AMD EPYC, Intel Xeon).", "r²SCAN+rVV10 relaxation in VASP, with the learned potential PET-MAD choosing the steps, 19 runs (144 to 150 atoms): 179 to 1,068 s each on 32 vCPUs (AMD EPYC, Intel Xeon).", "r²SCAN+rVV10 single point in VASP, after a rough start in RPBE, 22 runs (144 to 150 atoms): 182 to 1,158 s each on 32 vCPUs (AMD EPYC, Intel Xeon).", "r²SCAN+rVV10 relaxation of a molecule in VASP, with the learned potential PET-MAD choosing the steps, 3 runs (4 atoms): 75 to 182 s each on 8 vCPUs (AMD EPYC).", "r²SCAN+rVV10 single point of a molecule in VASP, after a rough start in RPBE, 3 runs (4 atoms): 87 to 120 s each on 8 vCPUs (AMD EPYC).", "relaxations with the learned potential PET-MAD and D3(BJ), 4 runs (146 to 150 atoms): 92 to 155 s each on 16 vCPUs (AMD EPYC, Intel Xeon).", "search for the step's paths with the learned potential PET-MAD and D3(BJ) (150 atoms): 3,158 s on 16 vCPUs (Intel Xeon).", "searches for saddles and their ends with a learned potential, and not DFT, 3 runs (150 atoms): 51 to 389 s each on one shared H100.", "turning groups about their bonds, with no energies: 2 s on 4 vCPUs (Intel Xeon).", "r²SCAN+rVV10 search for saddles and their ends in VASP, with the learned potential PET-MAD choosing the steps (150 atoms): 3,919 s on 32 vCPUs (Intel Xeon).", "rev-vdW-DF2 single point of a molecule in VASP, after a rough start in RPBE (4 atoms): 34 s on 8 vCPUs (Intel Xeon).", "RPBE single point of a molecule in VASP, after a rough start in RPBE (4 atoms): 22 s on 8 vCPUs (Intel Xeon).", "HSE06-D3(BJ) single point of a molecule in VASP, after a rough start in RPBE (4 atoms): 29 s on 8 vCPUs (AMD EPYC).", "rev-vdW-DF2 single point in VASP, after a rough start in RPBE, 4 runs (146 to 150 atoms): 129 to 154 s each on 16 vCPUs (AMD EPYC, Intel Xeon).", "RPBE single point in VASP, after a rough start in RPBE, 4 runs (146 to 150 atoms): 89 to 158 s each on 16 vCPUs (AMD EPYC, Intel Xeon).", "HSE06-D3(BJ) single point in VASP, after a rough start in RPBE, 4 runs (146 to 150 atoms): 303 to 425 s each on 32 vCPUs (AMD EPYC, Intel Xeon).", "r²SCAN+rVV10 force constants by finite differences in VASP, 4 runs (146 to 150 atoms): 3,531 to 9,691 s each on 32 vCPUs (AMD EPYC, Intel Xeon).", "r²SCAN+rVV10 force constants by finite differences in VASP (4 atoms): 445 s on 8 vCPUs (Intel Xeon)."]}